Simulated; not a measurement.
{"formula": "Zn4SeS3", "space_group": "P-43m", "property": "point defect", "of": {"defect": "Li on Zn's site"}, "method": {"name": "r²SCAN supercell at one k-point, searched from several starting structures in PBEsol, corrected for its size, and set against HSE06's band edges, with the energies of the states that are stable or nearly so from a larger supercell of 96 atoms", "program": "VASP 6.6.1, with our DFT code for the band edges and the permittivity, and pydefect 0.10.1 for the correction", "known_error": "Twenty-four acceptors' levels were 0.26 eV from measured ones on average, and mostly too deep, and localised holes were up to 0.8 eV too deep; formation energies were 0.5 eV off for Schottky and Frenkel pairs, nearly all in halides, and a like calculation of neutral oxygen vacancies was 0.8 eV off; those tests had no larger supercell, with which 21 acceptors' error fell from 0.22 to 0.16 eV."}, "notes": ["Charges from +1 to −1 were calculated, in a supercell of 48 atoms whose images lie 9.5 Å apart. There, at one mean-value k-point, away from Γ, VASP relaxed ten defect structures with PBEsol, and then, with r²SCAN, the best at each charge that the defect held. A relaxation stops, often at its first step in the second functional, once it is predicted to gain under 4 meV more in the first or 8 meV in the second, and that gain is counted. One that runs out of steps may have up to 50 meV left. The size correction (after Kumagai and Oba) uses a static permittivity of 8.8.", "The remaining notes are on the crystal's structure and ground state.", "The gap in r²SCAN is typically 20 to 30% too narrow, by our tests."], "caution": "Some of these results are doubtful; see the notes after them.", "values": {"host_band_gap_eV": 3.03, "stable_charges": [0, -1], "further_charges_may_be_stable": true, "transition_levels": [{"charges": "0/-1", "above_valence_band_eV": 0.36, "below_conduction_band_eV": 2.67}], "formation_energy_with_fermi_level_at_valence_band_top_eV": {"+1": 1.3, "0": 1.14, "-1": 1.5}, "formation_energy_with_fermi_level_in_mid_gap_eV": -0.01, "growth_for_these_energies": {"favours_the_defect": "most", "chemical_potentials_from_elements_at_0_K_eV": {"Li": -2.14, "Zn": -1.7}, "in_equilibrium_with": ["the phases into which the crystal would decompose, in its place", "elemental Se", "solid ZnS from the Materials Project", "solid Li₂Se from the Materials Project"]}, "unpaired_electrons": {"0": 1, "-1": 0}}, "structure": {"cell": {"a": 5.459}, "sites": [["Zn", "4e", 0.2563, 0.2563, 0.2563], ["Se", "1a", 0, 0, 0], ["S", "3c", 0, 0.5, 0.5]], "relaxed_in": "r²SCAN", "starting_structure": "an ordered model of a disordered alloy, made by putting other elements into a structure from the Materials Project or the Crystallography Open Database and relaxing it with the learned potential PET-OMat"}, "ground_state": {"method": "r²SCAN", "program": "our DFT code", "energy_above_hull_meV_per_atom": 8, "magnetic_order": "none"}, "notes_on_the_results": {"notes": ["Aligned by the mean electrostatic potential, HSE06's valence-band top lies 0.42 eV below r²SCAN's, and its conduction-band bottom 0.21 eV above r²SCAN's, whose gap is 2.40 eV with the supercell's settings. Unless it is said below, a deep level stays put while those edges move, so its depth changes by that edge's shift.", "With r²SCAN, VASP also relaxed the states that are stable or nearly so in a larger supercell, of 96 atoms whose images lie 13.4 Å apart, and corrected them likewise. That changed their energies by −0.07 eV at +1, −0.04 eV at 0 with the hole trapped and −0.01 eV at −1. The results include those changes, while the structures, the relaxation that follows a capture and any other state's energy are the first cell's. Counting from the valence-band top, the first cell alone gave (0/−1) at 0.33 eV.", "At the level (0/−1) the hole is localised on a single Se (one with 1 Li and 3 Zn neighbours), though it is at the point of spreading. Its energy is taken from the orbital that it empties, in the distorted cell with that orbital filled, since r²SCAN would spread it out, and moves with the valence-band top from r²SCAN to HSE06. It isn't known whether the defect can turn positive, since no starting structure put a second hole into the first one's distortion.", "At a charge of −1, it has 3 S at 2.38 Å and 1 Se at 2.46 Å, where Zn had 3 S at 2.34 Å and 1 Se at 2.42 Å. At a charge of 0 the defect has the localised hole. 56% of its orbital is on one Se. The Se's 3 bonds to Zn, of 2.39 Å, lengthen by 0.06 Å, and its bond to Li, of 2.46 Å, lengthens by 0.32 Å. The Se moves 0.25 Å relative to those neighbours.", "At a charge of +1 it or the atoms near it can rearrange, but the best such structure that was found misses being stable by 0.16 eV where it comes nearest: it has 3 S at 2.27 to 2.40 Å and 1 Se at 2.51 Å, where Zn had 3 S at 2.34 Å and 1 Se at 2.42 Å, and lies 0.5 Å off the site, and one S atom has moved 0.8 Å off its site.", "These energies put the crystal 8 meV per atom above its competing phases of other formulas, which is within the functional's error, so it is taken as level with them, which narrows the chemical potentials' range or fixes them.", "The following capture's numbers are only for information, and aren't settled, since the carrier is loosely trapped, and in GaN such a one's emission came out 0.8 eV too low. At a charge of 0 the defect can capture an electron from the conduction-band bottom, which frees 2.67 eV. The atoms then move, by 2.9 amu^½ Å in mass-weighted distance, and give 0.39 eV to phonons, so the emission peaks at 2.27 eV. Of that relaxation, 0.08 eV is the correction for the cell's size, mostly for the ions' polarisation beyond it. The motion and its forces are only those within the cell. By the forces that set off that motion, the phonons' mean energy is 30 meV, and so the Huang–Rhys factor is 13. That makes the band 0.26 eV wide at half its height in the cold, and 0.35 eV at 300 K. The two states' parabolas cross 3.3 eV up, which is the classical barrier to capture without light. Any error in HSE06's gap passes into these energies.", "With the Fermi level less than 1.53 eV below the conduction-band bottom its energy is below zero, so it would form until it had pushed the Fermi level back.", "In GaN, two holes that spread as far over their neighbours as this one still came out about 0.2 eV too deep in the larger supercell. Only the nearest neighbours are listed, so longer bonds may be left out. HSE06 often makes so wide a gap too narrow, by a few tenths of an eV or, in the widest, by over 2 eV, so levels may lie further from one edge or both than is given, and one just inside the true gap may be missed. The edges' error also passes into the formation energies of charged states, and of those with a shallow or localised carrier."]}, "run_times": {"this_property": ["Our DFT code, r²SCAN single point (8 atoms, 54 k-points): 4 s on 4 vCPUs (AMD EPYC).", "Our DFT code, HSE06 single point with band energies (8 atoms, 54 k-points, bands at 1 k-point): 17 s on 16 vCPUs (AMD EPYC).", "Our DFT code, r²SCAN single point with band energies (8 atoms, 108 k-points, bands at 4 k-points): 7 s on 4 vCPUs (AMD EPYC).", "Our DFT code, r²SCAN DFPT Γ-point phonons, permittivity and Born charges with their ground state (8 atoms, 5×5×5 k-mesh, 5×5×5 k-mesh for the density and further k-points of its own for the field's response): 19 s on 16 vCPUs (AMD EPYC).", "pydefect, finite-size charge corrections, 18 runs: 2 to 3 s each on 4 vCPUs, summing to 40 s.", "Its runs, timed or not, include those on the perfect crystal, and any on an element, but not those behind its hull of competing phases."]}}